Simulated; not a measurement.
{"formula": "Cu2MnGaS4", "space_group": "I-42m", "property": "surface energy and work function", "of": {"face": "(1 1 0)", "terminations": ["MnGaS2, with Cu2S2 at 1.89 Å beneath it as cut", "Cu2S2, with MnGaS2 at 1.89 Å beneath it as cut"]}, "method": {"name": "r²SCAN on a slab", "program": "dft", "known_error": "In our r²SCAN tests on four faces of Fe and Ni, work functions were 0.25 to 1.0 eV too low, and Fe's mean surface energy matched measurement; other magnets' are untested."}, "notes": ["The slab was started in the crystal's magnetic order, and no other was tried at the face.", "The surface stress is rough: in our test on one face of a metal, it went from 0.8 to 1.9 N/m with the mesh and the thickness.", "The moments are sizes, for each element's outermost atoms, however deep those lie. Each is within a sphere whose radius is about 0.4 of its atom's shortest bond, so a change in that bond at the face changes the value by that alone.", "The cut breaks 5.0 Cu–S (2.28 Å), 2.5 Ga–S (2.29 Å) and 2.5 Mn–S (2.36 Å) bonds per nm², for the two new faces together.", "The slab's two sides differ, so its energy and stress are their means, and any pair of numbers is in the order of the terminations.", "The slab is bare and stoichiometric. A learned potential (PET-OMat) chose its cut and starting positions, from which r²SCAN relaxed it, with its middle held. A reconstruction may have been missed, and no other thickness was tried.", "The remaining notes are on the crystal's structure and ground state.", "Without a U, r²SCAN can turn an insulating sulfide or selenide with moments into a metal, as r²SCAN did GaV₄S₈ in our tests, though most such metals had no gap in HSE06 either.", "r²SCAN can give a metal moments that are too large, or that the real one lacks, and can choose the wrong order."], "caution": "The crystal's structure or ground state is in some doubt; see the notes after the results.", "structure": {"cell": {"a": 5.346, "c": 10.558}, "sites": [["Cu", "4d", 0, 0.5, 0.25], ["Mn", "2a", 0, 0, 0], ["Ga", "2b", 0, 0, 0.5], ["S", "8i", 0.2438, 0.2438, 0.3714]], "relaxed_in": "r²SCAN", "starting_structure": "a calculated one from the Alexandria database", "slab": {"atoms": 24, "thickness_A": 11.3, "surface_cell": {"a": 6.49, "b": 6.49, "gamma": 108.8}}}, "values": {"mean_surface_energy_J_per_m2": 0.58, "work_function_eV": [5.32, 5.84], "mean_tensile_surface_stress_averaged_over_directions_N_per_m": 0.2, "outer_atoms_move_out_from_slab_middle_A": [{"Ga": -0.47, "S": 0.23, "Mn": -0.52}, {"S": {"least": -0.02, "greatest": 0.13}, "Cu": -0.49}], "moment_within_spheres_of_topmost_atoms_μB": [{"Mn": 4.09}, {"Mn": 3.81}], "their_moment_within_spheres_in_the_crystal_μB": [{"Mn": 3.99}, {"Mn": 3.99}]}, "ground_state": {"method": "r²SCAN", "program": "dft", "energy_above_hull_meV_per_atom": 8, "magnetic_order": "ferromagnetic"}, "notes_on_the_results": {"notes": ["The remaining notes are on the crystal's structure and ground state.", "The Mn ions lie on a symmetry axis and, by a rough count from the net moment, may have their d level partly filled. Uniform strains that split it led to no clearly lower state, but no run started from a Jahn–Teller distortion that alternates from ion to ion. So r²SCAN could have missed a gap that needs such a distortion, or an order of the orbitals or charges."]}, "run_times": {"this_property": ["The learned potential PET-OMat, first guess at the structure, which DFT may not use (8 atoms): 12 s on 4 vCPUs (AMD EPYC).", "The learned potential PET-OMat, screening and relaxations of candidate slabs, 3 runs (at most 96 atoms): from 24 s (1 face) to 3.0 min (13 faces) on 16 vCPUs (Intel Xeon), summing to 4.4 min.", "r²SCAN relaxation in a fixed cell, 3 runs (spin-polarised, cell with vacuum): from 32 s (16 atoms, 49 k-points, 4 steps) to 6.5 min (48 atoms, 24 k-points, 7 steps) on 16 vCPUs (Intel Xeon), summing to 8.2 min.", "r²SCAN single point, 6 runs (spin-polarised): from 54 s (8 atoms, 1,458 k-points) to 6.8 min (48 atoms, 54 k-points, cell with vacuum) on 16 vCPUs (Intel Xeon), summing to 14 min.", "Together these used 7.1 vCPU-hours.", "These runs were for 3 cuts of its faces together."]}}